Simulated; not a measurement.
{"formula": "PbMnF6", "space_group": "Fm-3m", "property": "effective masses", "method": {"name": "r²SCAN+U without spin–orbit coupling or phonons, as the bare bands' conductivity masses, averaged over each edge's carriers at 300 K", "program": "The DFT code and BoltzTraP2 26.3.1"}, "notes": ["The distance to the next band is the least at one k-point, among the states within 0.1 eV of the edge.", "The masses are averaged over magnetic domains.", "Spin–orbit coupling on its heavy atoms can change the masses markedly.", "The moments are held in their order, which a real crystal may have lost at 300 K. Another order, even of nearly the same energy, can halve or double a heavy mass.", "These masses can depend strongly on the U, and with the same U two codes differed by a quarter in one of our tests. Real carriers in such a crystal may hop as small polarons, which are left out.", "The remaining notes are on the crystal's structure and ground state.", "In our tests on five chlorides and bromides, the gap in r²SCAN with a U was up to 1.5 eV too narrow. We have tested no fluoride, whose gap may be several eV too narrow.", "With spin–orbit coupling a gap in r²SCAN+U is usually too narrow, so it needn't be nearer the real one than the gap without.", "r²SCAN+U can choose the wrong magnetic order, or give one to a crystal that really has none."], "caution": "Some of these results are doubtful; see the notes after them.", "values": {"electron_mass_mₑ": 6.9, "electron_density_of_states_mass_mₑ": 18, "effective_density_of_conduction_states_at_300_K_per_cm3": 1.9e+21, "distance_to_the_next_conduction_band_of_its_spin_eV": 0.0, "hole_mass_mₑ": 0.56, "hole_density_of_states_mass_mₑ": 1.4, "effective_density_of_valence_states_at_300_K_per_cm3": 4.3e+19, "distance_to_the_next_valence_band_of_its_spin_eV": 0.75}, "structure": {"cell": {"a": 8.467}, "sites": [["Pb", "4a", 0, 0, 0], ["Mn", "4b", 0.5, 0.5, 0.5], ["F", "24e", 0.2857, 0, 0]], "relaxed_in": "r²SCAN+U (U = 1.7 eV on Mn)", "starting_structure": "a calculated one, made by putting other elements into a structure from the Materials Project or the Crystallography Open Database and relaxing it with the learned potential PET-OMat"}, "ground_state": {"method": "r²SCAN+U", "program": "dft", "energy_above_hull_meV_per_atom": 43, "magnetic_order": "antiferromagnetic"}, "notes_on_the_results": {"notes": ["Two bands of one spin meet at the conduction bottom, to within 5 meV.", "The magnetic cell is twice as large as the crystal's primitive cell. That folds the bands, so the next band can be the same one, brought from another wavevector.", "The remaining notes are on the crystal's structure and ground state.", "The crystal lies 43 meV per atom above another structure of this formula, one from our own calculations in space group R-3m."], "on_the_method": {"known_error": "We have no test on magnets or on bands as narrow as its electrons', whose masses depend strongly on the functional and the U, and whose real carriers often hop as small polarons."}}, "run_times": {"this_property": ["r²SCAN+U single point with band energies, 6 runs (16 atoms, 256 k-points, spin-polarised): from 6 s (bands at 1 k-point) to 70 s (bands at 320 k-points) on 16 vCPUs, summing to 3.1 min.", "BoltzTraP2, band interpolation and Boltzmann transport (16 atoms, 8 bands, 414 irreducible k-points): 7 s on 4 vCPUs (AMD EPYC).", "Together these used 50 vCPU-minutes."]}}